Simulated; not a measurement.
{"formula": "Rb3Ce3NpS8", "space_group": "R-3m", "property": "orbital make-up of the electronic states", "method": {"name": "r²SCAN+rVV10, with Löwdin's projections of the states", "program": "our DFT code", "known_error": "In our tests on 61 crystals, our DFT code and VASP agreed within 0.05 eV on a centre and 1 point on a share nine times in ten, but another choice of orbitals often changes a share by 10 to 60% of itself, and typically moves a centre by 0.1 eV, or by 0.3 for an early metal's d and 0.7 for a metal's p."}, "notes": ["Our DFT code projects the states on free atoms' orbitals, made orthogonal by Löwdin's method, and our own script averages over energy, so counts and shares are approximate.", "A shell's centre is the mean energy of the middle 80% of its filled states, over all its element's atoms, and its marks are the means around their 10% and 90% points. Its count includes its share of the bonds, so a formally empty shell has one too.", "Energies are from the valence-band top, and states are counted down to −12 eV, or −17 for Rb 4p, Ce 5d, Np 6d and S 3p. A shell may have gaps between its marks, so its centre is a mean and needn't be a level. Weight in a distant band can pull a mark far out, and the centre too.", "In reality the 5f states of Np are much changed by spin–orbit coupling and by correlation, which are left out, so their figures are only a rough guide.", "The shares of the highest filled and the lowest empty state are means over any states that are degenerate with them. Those within 0.3 eV can differ, since a flatter band nearby can outweigh that state.", "The rest of the states lies in shells that aren't named, such as most elements' outer s, or in no orbital, as between the atoms. Most metals' empty p shells aren't projected on, so their neighbours' counts and shares take in part of that weight.", "The d shells of Ce and Np are wide enough to take in part of the neighbours' states, so their weight in the filled states can be too high.", "These states are calculated without spin–orbit coupling, which would split Ce 4f and Rb 4p, and could mix or swap the make-up of the band edges.", "The remaining notes are on the crystal's structure and ground state.", "r²SCAN leaves the 4f electron of trivalent Ce at the Fermi level, which can make an insulator a metal. A partly filled 4f shell has several states in r²SCAN, and a calculation can end in one that is up to 0.1 eV per atom above the lowest.", "A partly filled 5f shell has several states in r²SCAN, and a calculation can end in one that is up to 0.1 eV per atom above the lowest, with another gap and another ranking of the magnetic orders.", "The ground state's moments on neptunium are the spins alone, without the orbital moments that spin–orbit coupling brings. The real moments on neptunium, and their order, may be quite different, or they may vanish.", "r²SCAN puts the filled 5f levels of neptunium too high and the empty ones too low, so the real gap may be much wider than r²SCAN's.", "The ground state's two gaps alone don't show whether spin–orbit coupling has inverted the bands.", "r²SCAN+rVV10 can choose the wrong magnetic order, or give one to a crystal that really has none."], "structure": {"cell": {"a": 8.361, "c": 23.046}, "sites": [["Rb", "9d", 0.5, 0, 0.5], ["Ce", "9e", 0.5, 0, 0], ["Np", "3a", 0, 0, 0], ["S", "6c", 0, 0, 0.2674], ["S", "18h", 0.1593, 0.8407, 0.0632]], "relaxed_in": "r²SCAN+rVV10", "starting_structure": "a calculated one from the Alexandria database"}, "values": {"filled_shells": {"Rb 4p": {"electrons_per_atom": 6.0, "centre_eV": -11.67, "lower_mark_eV": -12.2, "upper_mark_eV": -11.5}, "Ce 5d": {"electrons_per_atom": 1.7, "centre_eV": null, "lower_mark_eV": null, "upper_mark_eV": -2.7}, "Ce 4f": {"electrons_per_atom": 1.2, "centre_eV": -0.35, "lower_mark_eV": -2.5, "upper_mark_eV": 0.0}, "Np 6d": {"electrons_per_atom": 2.2, "centre_eV": null, "lower_mark_eV": null, "upper_mark_eV": -3.0}, "Np 5f": {"electrons_per_atom": 3.9, "centre_eV": -1.76, "lower_mark_eV": -2.9, "upper_mark_eV": -1.3}, "S 3p": {"electrons_per_atom": 4.7, "centre_eV": -3.01, "lower_mark_eV": -3.9, "upper_mark_eV": -2.2}}, "shares_within_0.3_eV_of_the_valence_band_top_percent": {"Ce 4f": 95, "Np 5f": 3, "Ce 5d": 1}, "shares_within_0.3_eV_of_the_conduction_band_bottom_percent": {"Np 5f": 73, "Ce 4f": 12, "S 3p": 7, "Ce 5d": 5, "the rest": 2}, "shares_of_the_highest_filled_state_percent": {"Ce 4f": 100}, "shares_of_the_lowest_empty_state_percent": {"Np 5f": 69, "Ce 4f": 17, "Ce 5d": 8, "S 3p": 4, "the rest": 2}, "other_spins_edge_below_the_valence_band_top_eV": 2.02, "other_spins_edge_above_the_conduction_band_bottom_eV": 0.77, "top_and_bottom_have_opposite_spins": false}, "ground_state": {"method": "r²SCAN+rVV10", "program": "our DFT code", "energy_above_hull_meV_per_atom": 18, "magnetic_order": "ferromagnetic", "kind_of_order_is_decided_in_this_method": false}, "notes_on_the_results": {"notes": ["Part of Ce 5d lies far down, among the s bands, which pull its lower mark down to −12.6 eV, and can pull its centre too, which comes out at −4.31 eV, so neither is given as a value.", "Part of Np 6d lies far down, among the s bands, which pull its lower mark down to −12.8 eV, and can pull its centre too, which comes out at −4.99 eV, so neither is given as a value.", "The highest energy at which Rb 4p holds most of the states is −11.24 eV, and the next band begins 6.75 eV above that."]}, "run_times": {"this_property": ["Our DFT code, r²SCAN+rVV10 single point with density of states (15 atoms, 100 k-points, 648-point k-mesh for the density of states, spin-polarised): 3.2 min on 16 vCPUs (AMD EPYC)."]}}